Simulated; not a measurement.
{"material": "amorphous SiO₂/largely crystalline HfO₂ with an oxide layer of 75% Gd and 25% Dy", "family": "dipole layers between amorphous silica and largely crystalline hafnia", "design": {"dopant": "Dy", "codopant": "Gd", "share": 75}, "added_cations_1e14_per_cm2": {"Dy": 1.81, "Gd": 5.44}, "method": "Learned potentials made this structure. NEP89 quenched the two films, and PET-MAD relaxed them, and then, with every mass set to 25 u, melted the middle of the stack at 5000 K, held it at 3200 K for 4.5 ps, cooled it to 1400 K in 9 ps and then to 100 K, and relaxed it. r²SCAN in VASP at 420 eV (PAW, Γ point, dipole correction) then relaxed it for up to 12 steps, towards 0.12 eV/Å. Atoms tagged 0 stayed where the potentials put them, and those tagged 2 moved as one body. A threshold shift is the vacuum step of a blank, which is the same stack with a layer of HfO₂, less this stack's. The learned potential is poor for open 4f shells, so it melted Y in place of Dy, and only the DFT relaxation tells the two apart. There Dy is trivalent, with its 4f electrons held in the core, so their levels are left out of the gap. The learned potential is poor for open 4f shells, so it melted Y in place of Gd, and only the DFT relaxation tells the two apart. There Gd is trivalent, with its 4f electrons held in the core, so their levels are left out of the gap. Our DFT code has no PAW file of Eu, Gd or Yb with 4f in the core, so VASP calculated these cells. The undoped ones are our DFT code's.", "check_against_measurements": "This method missed its check: for six elements, differences between mean shifts were 0.32 V off, where 0.25 was allowed and predicting no change gives 0.44. That supports a large change's direction, and not its size. The other quantities are unchecked. Measured with Dy alone, in other stacks: about −0.25 V from a 1 nm cap, of which an unknown share reached the interface (Van Elshocht et al., Journal of Vacuum Science and Technology B 27, 209, 2009). Measured with Gd alone, in other stacks: about −0.35 V from a cap of unknown dose, though +0.11 V without the gate's silicon overlayer (Caraveo-Frescas et al., Applied Physics Letters, 2012).", "limits": "There is no silicon channel, gate metal or fixed charge, and the layer was put at the interface by hand. The potentials have no explicit long-range electrostatics. PET-MAD's energies favour large dipoles more than r²SCAN's do, so it probably exaggerates differences between layers. The slab's free faces can set its gap. The melt's height is fixed by an assumed volume for each oxide, which the added thickness mostly repeats.", "note": "This is one small glass. Its step scatters from glass to glass by 0.6 to 1.2 V, depending on the layer, so only the mean of many is a prediction. A state's shares are of its weight inside VASP's PAW spheres, and another division would give other shares.", "caution": "Some of these results are doubtful; see the notes after them.", "zero_of_the_shifts": "The blank only adds HfO₂ to HfO₂, which should shift nothing, yet its vacuum step lies 0.26 ± 0.05 V from that of the stack with no layer, for an unknown cause. So the zero of these shifts is unsure by about that much, and those from the blank were mostly more negative than the measured ones.", "threshold_shift_of_all_cells_V": {"mean": -0.475, "standard_error": 0.069, "cells": 128, "mean_from_the_stack_with_no_layer": -0.21}, "r2SCAN": {"vacuum_step_hafnia_less_silica_eV": 0.157, "slab_gap_eV": 4.225, "highest_filled_state_shares": {"O": 0.9, "Si": 0.0, "Hf": 0.09, "Gd": 0.01, "Dy": 0.0}, "lowest_empty_state_shares": {"O": 0.29, "Si": 0.13, "Hf": 0.04, "Gd": 0.49, "Dy": 0.04}, "threshold_shift_V": -0.611, "largest_force_left_eV_per_angstrom": 0.208, "dopants": {"Dy": {"effective_coordination_number": 3.88, "oxygen_bond_angstrom": 2.162, "share_of_its_oxygens_on_Si": 0.67, "share_of_its_oxygens_on_Hf": 0.22}, "Gd": {"effective_coordination_number": 4.95, "oxygen_bond_angstrom": 2.264, "share_of_its_oxygens_on_Si": 0.42, "share_of_its_oxygens_on_Hf": 0.54}}, "Si_O_Si_bridges": 41, "oxygens_on_one_Si": 14, "O_O_bonds": 0}, "structure_from_the_learned_potentials": {"cell_angstrom": [10.5, 10.5, 30.0], "elements": "O O Si Si Si O O O Si O O Si O O Si O Si O Si Si O O O O O Si O Si O O O O Si O Si Si O O Si O O O O Si O O O O O O Si O O Si O O O O O O Si O Si O Si Si O O O Si Si O O O O O O O Hf O O Hf O Hf O Hf Hf O Hf O Hf Hf O O Hf O O O Hf O O O O O O Hf O O Hf O O Hf O O Hf O Hf O Hf O Hf Hf Hf O Hf O Hf O O O Hf O O O O O O O O O Hf O O Hf O O O O Gd O O O Dy Gd Dy O O O Gd O O Gd Gd Gd", "tags": "11100011100110011011101000011110000000100010011110101111001111101011100022111121112122111221121122212221122111211111211112212211121212112211111211111111111111111111", "positions_angstrom": [[8.121, 2.673, 14.786], [9.591, 0.568, 11.043], [0.567, 5.908, 11.409], [5.177, 0.056, 7.14], [10.236, 8.836, 7.526], [8.065, 0.122, 8.839], [6.527, 0.603, 14.854], [2.892, 10.1, 10.477], [6.55, 3.1, 11.631], [1.141, 4.42, 7.919], [4.697, 5.555, 5.959], [1.263, 2.914, 11.827], [8.988, 0.145, 13.654], [2.021, 5.082, 5.554], [1.091, 3.98, 6.353], [1.414, 6.317, 12.678], [8.807, 4.928, 17.212], [6.965, 6.523, 7.102], [9.071, 9.993, 9.966], [4.791, 4.899, 9.74], [1.142, 6.187, 9.889], [5.476, 10.496, 8.703], [8.014, 6.799, 9.477], [4.266, 1.364, 6.74], [8.49, 2.088, 7.11], [3.159, 6.142, 6.085], [2.283, 10.496, 5.769], [5.516, 0.929, 10.024], [2.654, 3.204, 12.486], [1.472, 1.949, 10.548], [4.976, 6.42, 10.245], [9.384, 10.019, 6.73], [2.674, 8.983, 6.283], [4.204, 9.258, 6.86], [2.622, 1.268, 6.753], [8.585, 3.684, 6.766], [8.774, 4.814, 7.946], [2.877, 6.382, 7.672], [2.64, 1.094, 9.842], [6.706, 0.15, 6.533], [2.934, 7.616, 5.401], [1.292, 8.655, 7.114], [0.875, 10.019, 12.763], [8.154, 0.487, 7.261], [1.854, 2.555, 6.174], [8.338, 8.914, 10.98], [3.203, 4.604, 9.538], [7.221, 5.165, 16.981], [5.442, 4.009, 10.911], [9.471, 7.399, 7.333], [6.621, 2.169, 14.589], [7.084, 4.106, 6.175], [5.466, 10.344, 11.264], [10.144, 0.514, 12.594], [6.73, 1.89, 10.498], [4.308, 8.219, 11.911], [10.009, 3.853, 5.92], [5.543, 4.683, 8.323], [0.749, 9.647, 15.772], [9.524, 6.53, 11.592], [8.2, 7.264, 10.987], [4.709, 5.839, 12.907], [3.958, 9.753, 11.661], [2.164, 1.002, 8.312], [5.206, 6.847, 11.806], [2.068, 5.464, 8.735], [0.153, 2.119, 12.851], [4.121, 1.775, 9.988], [5.948, 2.375, 13.022], [8.352, 6.4, 7.965], [6.032, 5.204, 6.849], [10.206, 9.215, 9.106], [9.355, 3.416, 22.954], [1.849, 10.277, 22.336], [8.059, 0.724, 18.073], [2.679, 2.413, 17.585], [7.634, 1.07, 20.814], [5.886, 8.96, 17.658], [3.292, 8.677, 22.784], [9.66, 4.74, 15.793], [7.447, 6.98, 22.049], [5.416, 4.408, 16.923], [9.934, 8.761, 24.599], [5.978, 3.6, 22.045], [1.88, 1.682, 24.261], [3.061, 1.64, 22.598], [2.118, 9.639, 14.3], [5.102, 5.738, 21.733], [4.126, 9.144, 18.928], [4.109, 3.459, 22.75], [8.666, 1.498, 22.75], [0.409, 10.393, 20.594], [2.964, 0.603, 15.376], [6.79, 4.833, 23.495], [5.954, 0.189, 21.741], [10.2, 1.784, 20.765], [9.746, 7.111, 22.713], [7.192, 7.824, 24.526], [5.917, 6.697, 23.574], [2.529, 3.848, 15.058], [9.86, 10.252, 22.459], [1.485, 3.633, 22.461], [1.961, 8.728, 24.414], [6.804, 2.202, 23.092], [4.06, 4.445, 18.444], [0.606, 7.003, 24.174], [1.703, 6.892, 22.476], [3.046, 7.985, 14.638], [9.623, 6.878, 19.895], [2.526, 5.0, 20.777], [1.872, 5.108, 24.484], [5.886, 7.272, 20.568], [9.845, 5.153, 20.953], [9.53, 6.184, 17.994], [2.037, 0.553, 17.21], [3.849, 0.56, 18.604], [8.7, 5.32, 22.715], [4.421, 7.022, 19.175], [0.794, 3.587, 20.573], [9.421, 8.981, 20.18], [2.62, 5.882, 18.939], [3.003, 5.253, 22.775], [0.492, 3.465, 24.155], [8.96, 3.578, 18.136], [8.362, 8.62, 23.121], [9.876, 1.5, 24.442], [7.68, 9.278, 18.565], [1.21, 4.275, 18.825], [0.393, 1.652, 16.547], [7.359, 10.414, 23.118], [3.925, 2.459, 19.188], [9.896, 5.291, 24.495], [5.914, 2.744, 18.404], [5.376, 8.468, 22.337], [9.016, 8.899, 17.164], [1.021, 7.248, 19.38], [3.922, 6.844, 23.836], [4.288, 0.101, 23.022], [5.001, 1.874, 20.988], [0.958, 10.22, 18.733], [7.684, 2.418, 19.234], [6.027, 9.396, 20.132], [7.395, 3.897, 20.704], [0.668, 10.35, 24.048], [6.332, 8.343, 14.372], [3.582, 0.044, 13.001], [2.916, 8.899, 17.358], [1.882, 6.084, 17.018], [0.713, 7.954, 17.26], [4.643, 5.883, 15.917], [5.474, 3.001, 15.423], [7.876, 3.84, 12.09], [6.953, 9.773, 13.161], [4.954, 8.027, 15.881], [3.672, 2.259, 14.135], [2.392, 2.069, 20.625], [6.856, 7.136, 11.879], [3.305, 8.882, 20.757], [9.227, 0.38, 16.091], [0.32, 4.25, 11.574], [7.562, 7.273, 19.45], [2.995, 5.806, 14.184], [1.146, 3.788, 16.715], [9.314, 3.978, 13.636]]}, "structure_after_r2SCAN": {"cell_angstrom": [10.5, 10.5, 30.0], "elements": "O O Si Si Si O O O Si O O Si O O Si O Si O Si Si O O O O O Si O Si O O O O Si O Si Si O O Si O O O O Si O O O O O O Si O O Si O O O O O O Si O Si O Si Si O O O Si Si O O O O O O O Hf O O Hf O Hf O Hf Hf O Hf O Hf Hf O O Hf O O O Hf O O O O O O Hf O O Hf O O Hf O O Hf O Hf O Hf O Hf Hf Hf O Hf O Hf O O O Hf O O O O O O O O O Hf O O Hf O O O O Gd O O O Dy Gd Dy O O O Gd O O Gd Gd Gd", "tags": "11100011100110011011101000011110000000100010011110101111001111101011100022111121112122111221121122212221122111211111211112212211121212112211111211111111111111111111", "positions_angstrom": [[8.09, 2.821, 14.746], [9.554, 0.614, 10.992], [0.545, 5.974, 11.352], [5.177, 0.056, 7.14], [10.236, 8.836, 7.526], [8.065, 0.122, 8.839], [6.523, 0.76, 14.901], [2.873, 10.121, 10.486], [6.55, 3.134, 11.588], [1.141, 4.42, 7.919], [4.697, 5.555, 5.959], [1.228, 2.961, 11.751], [8.919, 0.269, 13.573], [2.021, 5.082, 5.554], [1.091, 3.98, 6.353], [1.337, 6.449, 12.629], [8.661, 5.232, 17.149], [6.965, 6.523, 7.102], [9.062, 9.992, 9.962], [4.768, 4.916, 9.73], [1.141, 6.243, 9.839], [5.476, 10.496, 8.703], [7.988, 6.828, 9.455], [4.266, 1.364, 6.74], [8.49, 2.088, 7.11], [3.159, 6.142, 6.085], [2.283, 10.496, 5.769], [5.495, 0.948, 10.012], [2.645, 3.196, 12.372], [1.414, 1.966, 10.488], [4.901, 6.446, 10.224], [9.384, 10.019, 6.73], [2.674, 8.983, 6.283], [4.204, 9.258, 6.86], [2.622, 1.268, 6.753], [8.585, 3.684, 6.766], [8.774, 4.814, 7.946], [2.877, 6.382, 7.672], [2.616, 1.109, 9.847], [6.706, 0.15, 6.533], [2.934, 7.616, 5.401], [1.292, 8.655, 7.114], [0.852, 10.155, 12.707], [8.154, 0.487, 7.261], [1.854, 2.555, 6.174], [8.319, 8.925, 10.976], [3.186, 4.588, 9.528], [7.06, 5.425, 16.979], [5.429, 4.037, 10.89], [9.471, 7.399, 7.333], [6.579, 2.323, 14.568], [7.084, 4.106, 6.175], [5.445, 10.372, 11.251], [10.098, 0.622, 12.541], [6.712, 1.916, 10.462], [4.288, 8.248, 11.907], [10.009, 3.853, 5.92], [5.543, 4.683, 8.323], [0.614, 9.947, 15.662], [9.479, 6.528, 11.552], [8.153, 7.28, 10.975], [4.647, 5.862, 12.889], [3.939, 9.784, 11.676], [2.164, 1.002, 8.312], [5.164, 6.864, 11.79], [2.068, 5.464, 8.735], [0.095, 2.222, 12.779], [4.099, 1.793, 9.966], [5.958, 2.422, 12.984], [8.352, 6.4, 7.965], [6.032, 5.204, 6.849], [10.206, 9.215, 9.106], [9.172, 3.827, 22.839], [1.666, 10.687, 22.22], [7.926, 1.073, 17.999], [2.61, 2.732, 17.423], [7.445, 1.438, 20.703], [5.732, 9.34, 17.588], [3.109, 9.088, 22.669], [9.466, 5.054, 15.703], [7.26, 7.389, 21.954], [5.304, 4.599, 16.888], [9.751, 9.171, 24.484], [5.786, 4.018, 21.935], [1.697, 2.092, 24.145], [2.878, 2.051, 22.482], [2.057, 9.874, 14.283], [4.927, 6.149, 21.635], [3.966, 9.502, 18.828], [3.926, 3.869, 22.635], [8.483, 1.908, 22.634], [0.222, 10.831, 20.502], [2.855, 0.869, 15.31], [6.607, 5.243, 23.38], [5.76, 0.581, 21.654], [9.982, 2.216, 20.656], [9.563, 7.521, 22.598], [7.009, 8.234, 24.41], [5.734, 7.107, 23.458], [2.351, 4.049, 14.907], [9.677, 10.662, 22.344], [1.302, 4.043, 22.346], [1.778, 9.139, 24.299], [6.62, 2.607, 22.94], [3.941, 4.765, 18.391], [0.423, 7.414, 24.059], [1.52, 7.303, 22.36], [2.981, 8.235, 14.655], [9.481, 7.284, 19.788], [2.352, 5.414, 20.674], [1.689, 5.518, 24.368], [5.726, 7.67, 20.479], [9.66, 5.562, 20.833], [9.372, 6.496, 17.911], [1.897, 0.872, 17.144], [3.647, 0.906, 18.571], [8.516, 5.731, 22.6], [4.276, 7.39, 19.059], [0.597, 3.999, 20.48], [9.278, 9.372, 20.089], [2.5, 6.215, 18.831], [2.82, 5.664, 22.66], [0.309, 3.876, 24.04], [8.875, 3.883, 18.065], [8.179, 9.03, 23.005], [9.693, 1.91, 24.327], [7.521, 9.653, 18.509], [1.146, 4.58, 18.735], [0.287, 1.952, 16.421], [7.176, 10.824, 23.003], [3.732, 2.802, 19.124], [9.713, 5.701, 24.38], [5.757, 3.013, 18.322], [5.193, 8.879, 22.222], [8.831, 9.196, 17.123], [0.876, 7.568, 19.227], [3.739, 7.254, 23.72], [4.104, 0.511, 22.907], [4.784, 2.253, 20.904], [0.758, 10.683, 18.656], [7.544, 2.754, 19.147], [5.869, 9.771, 20.042], [7.18, 4.255, 20.562], [0.485, 10.76, 23.933], [6.334, 8.456, 14.305], [3.598, 0.11, 13.002], [2.698, 9.262, 17.321], [1.796, 6.363, 16.88], [0.534, 8.199, 17.088], [4.553, 6.062, 15.862], [5.442, 3.206, 15.355], [7.879, 3.887, 12.006], [6.881, 9.975, 13.159], [4.946, 8.216, 15.852], [3.597, 2.498, 14.132], [2.179, 2.463, 20.525], [6.812, 7.095, 11.838], [3.158, 9.252, 20.651], [9.088, 0.669, 16.009], [0.344, 4.32, 11.479], [7.419, 7.665, 19.377], [2.911, 6.046, 14.19], [0.986, 4.084, 16.627], [9.292, 4.166, 13.581]]}, "notes_on_the_results": {"known_limit": "Where our DFT code holds a lanthanide's 4f shell in the core, it uses pslibrary's PAW files with an added f projector. That projector was set by agreement with VASP, so a repeat in VASP isn't wholly independent. "}, "run_times": ["melt and quench of 2 cells with the learned potential PET-MAD, 64 runs (164 atoms): 1,963 to 4,196 s each on 4 vCPUs (AMD EPYC, Intel Xeon).", "r²SCAN relaxation in VASP, 128 runs (164 atoms): 984 to 3,728 s each on 16 vCPUs (AMD EPYC, Intel Xeon).", "HSE06 single point in VASP, 4 runs (164 atoms): 1,331 to 1,927 s each on 16 vCPUs (AMD EPYC, Intel Xeon)."]}